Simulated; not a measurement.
{"formula": "Y3TaO7", "space_group": "C222_1", "property": "point defect", "of": {"defect": "O vacancy", "site": ["O", "8c", 0.1804, 0.3717, 0.5425]}, "method": {"name": "r²SCAN supercell at one k-point, searched from several starting structures in PBEsol, corrected for its size, and set against HSE06's band edges", "program": "VASP 6.6.1, with our DFT code for the band edges and the permittivity, and pydefect 0.10.1 for the correction", "known_error": "Seven anion vacancies' levels were 0.6 eV from measured ones on average; formation energies were 0.5 eV off for Schottky and Frenkel pairs, nearly all in halides, and a like calculation of neutral oxygen vacancies was 0.8 eV off."}, "notes": ["The remaining notes are on the crystal's structure and ground state.", "In a wide-gap oxide of Ti, V, Nb, Ta, Mo or W, the gap in r²SCAN is typically 0 to 15% below the measured edge of absorption, by our tests."], "caution": "Some of these results are doubtful; see the notes after them.", "values": {"host_band_gap_eV": 5.15, "stable_charges": [2, -1, -2], "further_charges_may_be_stable": true, "transition_levels": [{"charges": "+2/-1", "above_valence_band_eV": 3.96, "below_conduction_band_eV": 1.18}, {"charges": "-1/-2", "above_valence_band_eV": 4.49, "below_conduction_band_eV": 0.65}], "formation_energy_with_fermi_level_at_valence_band_top_eV": {"+2": -6.3, "+1": -2.27, "0": 1.63, "-1": 5.59, "-2": 10.09}, "formation_energy_with_fermi_level_in_mid_gap_eV": -1.15, "growth_for_these_energies": {"favours_the_defect": "most", "chemical_potentials_from_elements_at_0_K_eV": {"O": -4.73}, "in_equilibrium_with": ["elemental Ta", "solid Y₂O₃ from the Materials Project"]}, "opposite_growth": {"chemical_potentials_from_elements_at_0_K_eV": {"O": -1.1}, "in_equilibrium_with": ["O₂ gas at 1000 K and 1 bar"], "adds_to_formation_energy_eV": 3.63}, "unpaired_electrons": {"+2": 0, "-1": 1, "-2": 0}, "capture_of_a_carrier": {"charge_before": -1, "captures": "hole", "zero_phonon_line_eV": 3.96, "relaxation_energy_eV": 0.73, "mean_phonon_energy_meV": 61, "huang_rhys_factor": null, "classical_barrier_to_nonradiative_capture_eV": 3.56, "emission_peak_if_radiative_eV": 3.23, "emission_width_at_300_K_eV": 0.55}}, "structure": {"cell": {"a": 7.505, "b": 10.491, "c": 7.432}, "sites": [["Y", "4a", -0.0324, 0, 0], ["Y", "8c", 0.2328, 0.2675, 0.2579], ["Ta", "4a", 0.4982, 0, 0], ["O", "4b", 0, 0.1396, 0.25], ["O", "4b", 0, 0.433, 0.25], ["O", "4b", 0, 0.8712, 0.25], ["O", "8c", 0.1804, 0.3717, 0.5425], ["O", "8c", 0.2046, 0.3772, 0.9755]], "relaxed_in": "r²SCAN", "starting_structure": "a measured one from the Crystallography Open Database"}, "ground_state": {"method": "r²SCAN", "program": "our DFT code", "energy_above_hull_meV_per_atom": 0, "magnetic_order": "none"}, "notes_on_the_results": {"notes": ["Charges from +2 to −2 were calculated, in a supercell of 66 atoms whose images lie 9.8 Å apart. There, at one mean-value k-point, away from Γ, VASP relaxed 14 defect structures with PBEsol, and then, with r²SCAN, the best at each charge that the defect held. A relaxation stops, often at its first step in the second functional, once it is predicted to gain under 4 meV more in the first or 8 meV in the second, and that gain is counted. One that runs out of steps may have up to 50 meV left. The size correction (after Kumagai and Oba) uses a static permittivity of 22 to 24 by axis. Of three sites it is on the one that is lowest at a charge of +2, by 1.36 and 1.43 eV in PBEsol. Its other charges were started only there, and on another site its levels may differ. Of the five sites that O has, only three were calculated.", "Aligned by the mean electrostatic potential, HSE06's valence-band top lies 0.73 eV below r²SCAN's, and its conduction-band bottom 0.34 eV above r²SCAN's, whose gap is 4.08 eV with the supercell's settings. These values leave out spin–orbit coupling, which narrows the ground state's gap by 0.07 eV. Unless it is said below, a deep level stays put while those edges move, so its depth changes by that edge's shift.", "The level (+2/−1) takes more than one electron at once, but there the charge +1 lies 0.06 eV higher and 0 lies 0.00 eV higher, so near that a negative U isn't shown.", "At a charge of +2, one O atom nearby moves 1.7 Å, to lie between two empty sites, and then has 1 Ta at 1.87 Å. At a charge of −1, with one unpaired electron and 63% of the atoms' spin on two Ta and one Y, its nearest Ta (at first 1.93 Å away) moves about 0.25 Å outwards, and its nearest Y (at first 2.26 Å away) moves about 0.1 Å outwards. At a charge of −2, its nearest Ta (at first 1.93 Å away) moves about 0.25 Å inwards, and its nearest Y (at first 2.26 Å away) moves about 0.2 Å inwards.", "At a charge of −1 the defect can capture a hole from the valence-band top, which frees 3.96 eV. The atoms then move, by 7.6 amu^½ Å in mass-weighted distance, and give 0.73 eV to phonons, so the emission peaks at 3.23 eV. Of that relaxation, 0.35 eV is the correction for the cell's size, mostly for the ions' polarisation beyond it. The motion and its forces are only those within the cell. By the forces that set off that motion, the phonons' mean energy is 61 meV, and so the Huang–Rhys factor is 12. That makes the band 0.50 eV wide at half its height in the cold, and 0.55 eV at 300 K. The two states' parabolas cross 3.6 eV up, which is the classical barrier to capture without light. Any error in HSE06's gap passes into these energies. This capture is at the level (0/−1), 3.96 eV above the valence-band top and 1.19 eV below the conduction-band bottom. That isn't among the levels above, since the state at a charge of 0 misses being stable by 0.00 eV where it comes nearest. In that state, its nearest Ta (at first 1.93 Å away) moves about 0.05 Å outwards, and its nearest Y (at first 2.26 Å away) moves about 0.05 Å outwards. Stiff modes rule the phonons' mean energy, and far softer ones the atoms' motion, so that Huang–Rhys factor can't be trusted. The hole is taken from its band's edge, though by this method it first traps itself in this crystal, by 0.67 eV, which would lower the zero-phonon line by as much. In our tests in GaN, this method's emission peaks were 0.15 to 0.9 eV too low.", "O₂ is taken as no richer than at 1000 K and 1 bar, and all else is at 0 K. With the Fermi level less than 3.15 eV above the valence-band top, or less than 0.10 eV below the conduction-band bottom, its energy is below zero, so it would form until it had pushed the Fermi level back.", "By this method, the last electron at a charge of −2 is bound hardly more deeply, if at all, than one that traps itself in the perfect crystal, which gains 0.84 eV with its self-interaction avoided. So it may belong or pass to the host, and that charge may not be stable. Only the nearest neighbours are listed, so longer bonds may be left out. In such a compound of Ta, HSE06's gap may be too wide as well as too narrow, and the levels' depths err with it. The edges' error also passes into the formation energies of charged states, and of those with a shallow or localised carrier.", "Another form of this crystal is 1 meV per atom lower, so this one may be unstable to a distortion that this supercell can't hold."]}, "run_times": {"this_property": ["Our DFT code, r²SCAN single point (22 atoms, 36 k-points): 15 s on 4 vCPUs (AMD EPYC).", "Our DFT code, HSE06 single point with band energies (22 atoms, 3×3×3 k-mesh, bands at 4 k-points): 82 s on 16 vCPUs (AMD EPYC).", "Our DFT code, r²SCAN single point with band energies (22 atoms, 64 k-points, bands at 4 k-points): 20 s on 4 vCPUs (AMD EPYC).", "Our DFT code, r²SCAN DFPT Γ-point phonons, permittivity and Born charges with their ground state (22 atoms, 36 k-points, further k-points of its own for the field's response): 81 s on 16 vCPUs (AMD EPYC).", "pydefect, finite-size charge corrections, 16 runs: 1 to 3 s each on 4 vCPUs, summing to 32 s.", "Its runs, timed or not, include those on the perfect crystal, and any on an element, but not those behind its hull of competing phases."]}}